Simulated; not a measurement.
{"step": "Ni(CH2CHCH2)(Cp)* → Ni(cyclo[CCHCHCHCH])(CH2CHCH2)* + H*", "abbreviations": {"Cp": "cyclopentadienyl, C5H5"}, "face": "δ-Ni₂Si(100)", "about": "Part of a network of reactions for the thermal atomic layer deposition of Ni2Si on itself. The slab was cut from the crystal at rev-vdW-DF2's lattice (a = 5.016, b = 3.715, c = 7.040 Å), and is 6.9 Å thick, with its lowest 44% of atoms held and Ni outermost. In rev-vdW-DF2 it had the lowest surface energy, by only 1 to 3%, of 57 endings of 9 low-index faces that aren't polar, each in its smallest cell, at chemical potentials midway between those of the film's equilibria with its two neighbouring solids. In rev-vdW-DF2's tests of this slab with Cl, CO and an adatom, a finer k-mesh than the energies' moved an energy of adsorption by up to 0.007 eV (0.5%), a wider cell (where the site was the same) by 0.009 eV (0.7%), and more held layers by 0.07 eV (5.0%), where the percentages are of those energies' mean size. The film is taken to be this form of the crystal, though it may grow in another, or be amorphous.", "method": "Plane-wave PAW DFT in our DFT code. rev-vdW-DF2 made the structures and vibrations, from starts that learned potentials proposed, and r²SCAN+rVV10, optB88-vdW and RPBE are single points on those structures. optB88-vdW is close kin to rev-vdW-DF2, so their agreement shows little, and RPBE has no dispersion, so it binds large fragments too weakly. A star marks what is adsorbed. Each fragment is alone in its cell on a clean face, where a film that grows is crowded and rough. Energies are electronic, with no zero-point energy unless they say so. The slab is Ni48Si24, with its lowest 32 atoms held, in a cell of 1.05 nm² by 25 Å, with a dipole correction. Its k-mesh is 2×2 shifted for structures and 3×3 for energies, which are extrapolated from a Gaussian smearing of 0.2 eV. Each energy had a search for lower electronic states. rev-vdW-DF2's also tested for a magnet, and the other methods have spin only where it found one. Wavenumbers are with the slab held still, so by the reduced mass the stretch of a bond to one of its atoms is too low, by up to about half where that atom is much the lighter. Reactants and products are each at their lowest found, and apart, from runs that aren't among those timed here. For a metal complex that any cycle doses, a whole silane, H2, O2, O3 and N2O, that is only among the forms in which it lands from the gas. Free molecules and solids were relaxed in rev-vdW-DF2 too, in cells and meshes of their own, and each method has one cutoff for them and the slab. Atoms count as bonded within 1.22 times the sum of their covalent radii plus 0.1 Å, and hollows of different stacking aren't told apart.", "search": "The learned potential PET-MAD began 18 scans and 40 guesses with the bonds half made, and refined the lowest, which it also tried at 24 other places. Another learned potential climbed from 32 copies of the lowest tops. DFT tried 2 of the lowest paths, and a lower one may exist. Moves between sites and conformers are taken to be faster than the step. One calculator jumped between all these structures, which is the likely cause of any warning on its trajectory's energy.", "known_errors": ["Against 15 barriers of small molecules on Ru, Rh, Ir and NiAl, derived from measurements (three are those of functionals that match molecular beams, one of them RPBE), the mean absolute error was 0.41 eV (46% of the mean size) in rev-vdW-DF2, 0.50 (55%) in r²SCAN+rVV10, 0.35 (39%) in optB88-vdW and 0.16 (18%) in RPBE. On average rev-vdW-DF2 put the 7 from the gas 0.56 eV (77%) too low, the 5 splittings on the surface 0.29 eV (31%) too low and the 3 recombinations 0.28 eV (22%) too high. In rev-vdW-DF2, 29 differences between them of over 0.2 eV (0.87 on average) were 58% off, and 86% had the right sign. So rev-vdW-DF2 missed our pass mark (0.2 eV and 25%, with differences under 50% off and 85% right in sign). RPBE met it. Trends between faces are barely tested. No measured case had a halogen, a precursor or a large ligand, or was on Mo or a silicide.", "In all 26 whole reactions that were checked against tabulated enthalpies (of metal halides, carbonyls and RuO₄), all four methods put the way from the gaseous precursor to the film too far uphill, by a mean 1.6 to 1.9 eV a molecule (47% to 57% of the mean size). Their spread doesn't show this error, and how it's shared among the steps is unknown.", "A random 162 steps were searched again on PET-MAD alone, about three times as hard and from another seed. In rev-vdW-DF2 its top was over 0.1 eV lower (about 14% of a typical barrier) in 24, and that much higher in 11. Only 10 of the lower ones were converged saddles that lead to the products, and those were at most 0.5 eV lower.", "As a test of the program alone, VASP made r²SCAN+rVV10 single points on the same structures for 1099 steps of smaller fragments without spin. Its barriers differed from our DFT code's by a mean 0.004 eV (0.6% of their mean size), and by at most 0.03."], "outcome": "The top is a saddle that was converged on DFT's forces, with a negative curvature along its mode. DFT relaxations from its two sides gave the structures before and after it. Those could stop at 0.05 eV/Å, so either may be a shelf and no true minimum.", "top_above_the_reactants_eV": {"rev-vdW-DF2": 1.43, "r²SCAN+rVV10": 1.39, "optB88-vdW": 1.5, "RPBE": 1.56, "range": "0.17 eV, 12% of their mean size (0.11 eV without RPBE)"}, "top_above_the_free_molecule_eV": {"rev-vdW-DF2": -1.83, "r²SCAN+rVV10": -2.17, "optB88-vdW": -1.6, "RPBE": 0.26, "range": "2.43 eV, 166% of their mean size (0.57 eV without RPBE)", "signs": "differ, but only by RPBE's"}, "reaction_energy_eV": {"rev-vdW-DF2": 0.17, "r²SCAN+rVV10": 0.16, "optB88-vdW": 0.22, "RPBE": 0.12, "range": "0.10 eV, 60% of their mean size (0.06 eV without RPBE)", "signs": "agree"}, "rates": {"about": "By transition-state theory, at kT/h over the highest in free energy of the top and the two sides, with no tunnelling, diffusion or count of equivalent paths. Where two fragments meet, a constant is per site, and is to be multiplied by both coverages. The adsorbate's atoms vibrate harmonically on a rigid slab, with imaginary modes and those under 50 cm⁻¹ raised to that, which understates the entropy of what is loosely bound.", "°C": [200, 300, 400], "forward": {"rev-vdW-DF2_zero_point_change_to_the_top_eV": -0.16, "rev-vdW-DF2_prefactor_over_the_top_at_300_°C_per_s": "1.1e+13", "log10_rate_constant_per_s": {"rev-vdW-DF2": [-0.5, 1.9, 3.6], "r²SCAN+rVV10": [-0.2, 2.2, 3.9], "optB88-vdW": [-1.3, 1.3, 3.1], "RPBE": [-1.9, 0.8, 2.7], "range": [1.7, 1.4, 1.2], "range_without_RPBE": [1.1, 0.9, 0.8]}}, "backward": {"rev-vdW-DF2_zero_point_change_to_the_top_eV": -0.01, "rev-vdW-DF2_prefactor_over_the_top_at_300_°C_per_s": "3.6e+12", "log10_rate_constant_per_s": {"rev-vdW-DF2": [-0.7, 1.6, 3.3], "r²SCAN+rVV10": [-0.5, 1.8, 3.4], "optB88-vdW": [-1.0, 1.4, 3.1], "RPBE": [-2.7, -0.1, 1.8], "range": [2.2, 1.9, 1.6], "range_without_RPBE": [0.5, 0.4, 0.3]}}, "from_the_gas": {"about": "Of an ideal gas that is trapped at every collision, and then either leaves or takes this step, on 15 sites a nm².", "collisions_per_site_and_s_at_10_Pa": [6300.0, 5700.0, 5300.0], "log10_chance_per_collision": {"rev-vdW-DF2": [0.0, 0.0, 0.0], "r²SCAN+rVV10": [0.0, 0.0, 0.0], "optB88-vdW": [0.0, 0.0, 0.0], "RPBE": [-7.1, -6.8, -6.5], "range": [7.1, 6.8, 6.5], "range_without_RPBE": [0.0, 0.0, 0.0]}}}, "in_rev-vdW-DF2": {"apart": {"Ni(CH2CHCH2)(Cp)*": "Ni to 3 Ni and 2 Si; C to 2 Ni; C to 1 Ni (×5)", "Ni(cyclo[CCHCHCHCH])(CH2CHCH2)*": "Ni to 4 Ni and 2 Si; C to 1 Ni (×5); C to 2 Ni (×2)", "H*": "H to 2 Ni"}, "along_the_path": {"before": {"eV_against_the_top_on_the_structures_mesh": -1.23, "parting_C18–H19_Å": 1.09, "bonded": "Ni to 3 Ni and 2 Si; C to 2 Ni; C to 1 Ni (×3)"}, "top": {"eV_against_the_top_on_the_structures_mesh": 0.0, "parting_C18–H19_Å": 1.9, "bonded": "Ni to 4 Ni and 2 Si; C to 2 Ni; C to 1 Ni (×5); H to 1 Ni"}, "after": {"eV_against_the_top_on_the_structures_mesh": -0.03, "parting_C18–H19_Å": 2.33, "bonded": "Ni to 4 Ni and 2 Si; C to 2 Ni; C to 1 Ni (×5); H to 1 Ni"}}, "at_the_top": {"bonds_to_the_slab_Å": {"Ni1–Si(s)": [2.27, 2.39], "Ni1–Ni(s)": [2.52, 2.61, 2.62, 2.69], "C2–Ni(s)": [2.07, 2.16], "C5–Ni(s)": [2.24], "C10–Ni(s)": [2.09], "C12–Ni(s)": [2.06], "C14–Ni(s)": [2.34], "C18–Ni(s)": [1.89], "H19–Ni(s)": [1.48]}, "own_bonds_Å": {"C2–C5": 1.45, "Ni1–C7": 2.04, "C5–C7": 1.43, "C10–C12": 1.44, "C12–C14": 1.41, "Ni1–C16": 2.07, "C14–C16": 1.47, "C10–C18": 1.45, "C16–C18": 1.47}, "bader_charge_e": -0.73, "bader_charges_e": {"Ni1": 0.13, "C2": -0.22, "C5": -0.09, "C7": -0.14, "C10": -0.14, "C12": -0.11, "C14": -0.09, "C16": -0.12, "C18": -0.19}, "work_function_eV": {"clean": 4.95, "with_it": 4.08}, "d_band_centre_of_the_bonded_atoms_when_clean_eV": -1.55, "largest_move_of_a_slab_atom_Å": 0.58, "wavenumbers_cm-1": "445i 83 101 122 153 165 182 193 205 222 255 290 295 322 365 376 448 455 547 578 689 712 715 755 777 800 822 855 860 884 924 962 969 981 986 1029 1069 1126 1165 1204 1209 1264 1331 1350 1378 1382 1440 1875 2682 2974 2999 3020 3062 3065 3093 3114 3135", "structure_Å": "Ni1 0.00 0.00 0.53; C2 -0.39 -3.31 1.68; H3 -1.44 -3.62 1.91; H4 0.35 -4.02 2.06; C5 -0.09 -1.94 2.02; H6 0.90 -1.78 2.48; C7 -1.02 -0.85 2.07; H8 -0.91 -0.14 2.90; H9 -2.06 -1.09 1.85; C10 2.28 3.19 1.62; H11 3.15 3.84 1.55; C12 1.02 3.53 2.25; H13 0.77 4.50 2.67; C14 0.24 2.36 2.31; H15 -0.75 2.30 2.76; C16 1.03 1.21 1.86; H17 1.16 0.34 2.52; C18 2.26 1.78 1.29; H19 3.59 0.44 1.53; Ni(s) -0.33 -0.67 -1.88; Ni(s) 1.33 1.25 -1.33; Si(s) -0.89 1.69 -0.69; Si(s) 1.87 -0.94 -0.63; Ni(s) -2.41 -0.03 -0.65; Ni(s) 0.26 -2.52 -0.12; Ni(s) -1.46 -4.30 0.09; Ni(s) 0.72 3.29 0.22; Ni(s) 3.35 0.79 0.11"}}, "doubts": ["Some of these results are doubtful; see the notes after them."], "notes_on_the_results": {"doubts": ["Ni(CH2CHCH2)(Cp)* has a ring that lies on the slab, and holds its Ni by only one carbon, so it's well on the way to splitting.", "Ni(cyclo[CCHCHCHCH])(CH2CHCH2)* has a ring that lies on the slab, and holds its Ni by only one carbon, so it's well on the way to splitting."]}, "run_times": ["a search for a fragment's poses with the learned potential PET-MAD (91 atoms): 1,487 s on 16 vCPUs (AMD EPYC).", "a search for a step's saddles with the learned potential PET-MAD (91 atoms): 1,383 s on 16 vCPUs (AMD EPYC).", "rev-vdW-DF2 search for a saddle and its ends in our DFT code, with the learned potential PET-MAD choosing the steps (91 atoms): 909 s on 16 vCPUs (Intel Xeon).", "rev-vdW-DF2 relaxation of a slab in our DFT code (72 atoms): 23 s on 16 vCPUs (AMD EPYC).", "rev-vdW-DF2 single point on a slab in our DFT code, with a search for lower electronic states, 3 runs (72 to 91 atoms): 17 to 364 s each on 16 vCPUs (AMD EPYC, Intel Xeon).", "r²SCAN+rVV10 single point on a slab in our DFT code, with a search for lower electronic states, 2 runs (72 to 91 atoms): 100 to 162 s each on 16 vCPUs (AMD EPYC).", "optB88-vdW single point on a slab in our DFT code, with a search for lower electronic states, 2 runs (72 to 91 atoms): 37 to 56 s each on 16 vCPUs (AMD EPYC).", "RPBE single point on a slab in our DFT code, with a search for lower electronic states, 2 runs (72 to 91 atoms): 30 to 94 s each on 16 vCPUs (AMD EPYC).", "searches for saddles and their ends with a learned potential, and not DFT (91 atoms): 34 s on one shared H100.", "rev-vdW-DF2 force constants of an adsorbate by finite differences in our DFT code, 4 runs (91 atoms): 394 to 1,150 s each on 16 vCPUs (AMD EPYC, Intel Xeon)."]}